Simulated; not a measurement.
{"formula": "Y2Rh5InGe2", "space_group": "P4/mbm", "property": "optical response and colour of a metal", "method": {"name": "r²SCAN", "program": "dft", "known_error": "In our tests on 21 metals, its reflectance near 633 nm missed the measured one by 4 percentage points in the median, but by 19 to 28 in copper, TiN and AuAl₂, and in an earlier test by 38 in VN."}, "notes": ["The spectrum is that of independent particles, without local fields or spin–orbit coupling. The free electrons' damping isn't calculated, but taken as 0.1 eV. The transitions between bands are smeared by 0.1 eV, and their lifetimes, which would smooth peaks and dips, are left out.", "A reflectance is a flat surface's at normal incidence, and the colour is that of its mirror reflection in daylight. They and ε are means over polarisations. The film is free-standing and has that mean ε, and the sunlight is AM1.5G. The sphere is far smaller than the wavelength, and a value for a range is a mean over photon energy. The dip is the lowest clear local minimum from 390 to 750 nm, and its place is only rough.", "The lowest plasmon is taken as the first energy at which ε₁ rises through zero with an ε₂ under 2, or under 5 if that zero is sharp. The strongest peak of energy loss can lie far higher. Over 8 eV ε₁ often grazes zero, so the plasmon can be many eV wide, and another zero could have counted. Its energy hasn't been tested against measurement."], "values": {"unscreened_plasma_energy_of_free_electrons_eV": 3.2, "least_unscreened_plasma_energy_over_polarisations_eV": 1.63, "polarisation_of_plasmon_and_onset": "along c", "lowest_plasmon_eV": 13.4, "interband_onset_eV": null, "reflectance_percent": {"450 nm": 43, "550 nm": 53, "633 nm": 57, "650 nm": 57}, "permittivity_at_633_nm": {"ε1": -0.24, "ε2": 19}, "dip_in_reflectance": {"wavelength_nm": 400, "reflectance_percent": 39}, "interband_ε2": {"0.5 eV": 55, "0.75 eV": 41, "1 eV": 34, "1.25 eV": 25, "1.5 eV": 24, "2 eV": 18, "3 eV": 10, "5 eV": 8.9}, "plasmonic_quality_−ε1/ε2_at_633_nm": 0.01, "colour_CIELAB": {"L*": 78, "a*": 0, "b*": 10, "C*": 10}, "sunlight_absorbed_by_an_opaque_piece_percent": 45, "daylight_through_a_10_nm_film_percent": 28, "width_of_hyperbolic_range_eV": 0.0, "absorption_of_a_small_sphere_in_water_um2_per_um3": {"400 to 700 nm": 18, "700 to 1350 nm": 4.7}, "mean_interband_ε2_from_800_to_2500_nm": 34}, "structure": {"cell": {"a": 9.783, "c": 3.587}, "sites": [["Y", "4g", 0.1748, 0.6748, 0], ["Rh", "2c", 0, 0.5, 0.5], ["Rh", "8j", 0.0688, 0.2134, 0.5], ["In", "2a", 0, 0, 0], ["Ge", "4g", 0.3767, 0.8767, 0]], "relaxed_in": "r²SCAN", "starting_structure": "a calculated one from the Alexandria database"}, "ground_state": {"method": "r²SCAN", "program": "dft", "energy_above_hull_meV_per_atom": 6, "magnetic_order": "none"}, "notes_on_the_results": {"notes": ["The free electrons' plasma energy is 3.20 eV (1.6 across c and 5.0 along c). The plasmon is given for light polarised along c, where the crystal conducts best. That polarisation's ε₁ first rises through zero at 2.89 eV, but with an ε₂ of 9.2 that is too damped to count as a plasmon. The lowest zero that is sharp, or has little loss, is the plasmon at 13.40 eV.", "For light polarised along c, the ε₂ of the transitions between bands is already over 1 at 0.3 eV, the lowest energy that is looked at, so no onset is given. A clear window, in which it stays under 1 just above the plasmon, is looked for only where the plasmon lies under 5 eV.", "At 633 nm, by axis, ε is 5.1 + 21i across c and −11 + 14i along c. Depending on the polarisation, it reflects 51% across c and 67% along c, a contrast of 16 points.", "The absorption of a small sphere of it in water has no strong, clear peak between 0.5 and 5 eV, but rises to 55 μm² per μm³ by 5 eV. The sphere's plasmon needs ε₁ near −3.5 and a small ε₂.", "From 0.3 eV, the lowest energy that is looked at, to 2.88 eV, ε₁ is negative for one polarisation and positive for another, and that is the widest of several such stretches. But to count as hyperbolic it has to be larger in size than ε₂ in both, and no such range is 0.05 eV wide. Within that stretch it comes nearest at 1.24 eV, where ε is 9.9 + 23i across c and −19 + 30i along c."]}, "run_times": {"this_property": ["r²SCAN single point with independent-particle optics (20 atoms, 192 k-points, 96-point k-mesh for the optics, 324 bands, k·p interpolation between the k-points): 3.4 min on 4 vCPUs (AMD EPYC)."]}}